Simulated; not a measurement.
{"formula": "CaAg2SiSe4", "space_group": "I222", "property": "Raman spectrum", "method": {"name": "harmonic modes at Γ, from force constants by displacements in r²SCAN+rVV10, and Born charges and Raman tensors by perturbation theory in r²SCAN, with Placzek's formula for a powder's areas at 532 nm and 300 K, off resonance", "program": "The DFT code, with our own scripts for the modes, their symmetries and their areas", "known_error": "In our tests on 40 insulators, half of 110 measured Raman lines were met within 1.4%, and nine in ten within 7%; the line of largest area was the one that is measured strongest in 8 of 10 crystals (whose spectra we took from memory), and no efficiency was set against a measured one."}, "notes": ["Strongest means of largest area. Widths aren't calculated, and a narrow line may stand taller.", "Only a few kinds of bond are examined in naming a mode's motion, so it may also stretch others.", "Stability away from Γ wasn't calculated.", "The remaining notes are on the crystal's structure and ground state.", "r²SCAN+rVV10 puts Cu's and Ag's filled d levels too high, so such a compound's gap is typically 0.6 to 1.1 eV too narrow, and can close."], "caution": "Some of these results are doubtful; see the notes after them.", "values": {"lines_allowed_by_symmetry": 21, "strongest_line_cm-1": 222, "strongest_line_percent_of_area": 50, "strongest_line_efficiency_1e-9_per_cm_per_sr": 2900, "total_efficiency_1e-9_per_cm_per_sr": 5900, "lines": [{"frequency_cm-1": 37, "symmetry": "B1", "area_percent_of_strongest": null, "kinetic_energy_and_motion": "Se 45%, Ag 30%, Ca 24%"}, {"frequency_cm-1": 37, "symmetry": "B2", "area_percent_of_strongest": null, "kinetic_energy_and_motion": "Ag 63%, Se 30%"}, {"frequency_cm-1": 45, "symmetry": "B3", "area_percent_of_strongest": null, "kinetic_energy_and_motion": "Ag 38%, Se 35%, Ca 26%"}, {"frequency_cm-1": 60, "symmetry": "B3", "area_percent_of_strongest": 14, "kinetic_energy_and_motion": "Ag 53%, Ca 24%, Se 20%"}, {"frequency_cm-1": 68, "symmetry": "A", "area_percent_of_strongest": 19, "kinetic_energy_and_motion": "Ag 100%"}, {"frequency_cm-1": 78, "symmetry": "B1", "area_percent_of_strongest": 1, "kinetic_energy_and_motion": "Ca 40%, Se 33%, Ag 21%; stretches Ag–Se"}, {"frequency_cm-1": 91, "symmetry": "B1", "area_percent_of_strongest": "<1", "kinetic_energy_and_motion": "Ag 76%, Se 18%"}, {"frequency_cm-1": 107, "symmetry": "B3", "area_percent_of_strongest": 1, "kinetic_energy_and_motion": "Se 47%, Ca 40%"}, {"frequency_cm-1": 116, "symmetry": "A", "area_percent_of_strongest": 4, "kinetic_energy_and_motion": "Se 100%; bends SiSe₄ groups"}, {"frequency_cm-1": 128, "symmetry": "B1", "area_percent_of_strongest": 1, "kinetic_energy_and_motion": "Se 67%, Ca 24%"}, {"frequency_cm-1": 143, "symmetry": "B3", "area_percent_of_strongest": 4, "kinetic_energy_and_motion": "Se 55%, Ag 34%"}, {"frequency_cm-1": 145, "symmetry": "B2", "area_percent_of_strongest": "<1", "kinetic_energy_and_motion": "Se 90%; turns SiSe₄ groups"}, {"frequency_cm-1": 145, "symmetry": "A", "area_percent_of_strongest": 34, "kinetic_energy_and_motion": "Se 100%; bends SiSe₄ groups"}, {"frequency_cm-1": 155, "symmetry": "B2", "area_percent_of_strongest": 6, "kinetic_energy_and_motion": "Se 81%"}, {"frequency_cm-1": 183, "symmetry": "B2", "area_percent_of_strongest": 3, "kinetic_energy_and_motion": "Ca 68%, Se 31%"}, {"frequency_cm-1": 190, "symmetry": "B3", "area_percent_of_strongest": 6, "kinetic_energy_and_motion": "Se 71%, Ag 27%; stretches Ag–Se"}, {"frequency_cm-1": 198, "symmetry": "B1", "area_percent_of_strongest": 5, "kinetic_energy_and_motion": "Se 67%, Ag 31%; stretches Ag–Se"}, {"frequency_cm-1": 222, "symmetry": "A", "area_percent_of_strongest": 100, "kinetic_energy_and_motion": "Se 100%; stretches Si–Se symmetrically"}, {"frequency_cm-1": 404, "symmetry": "B3", "area_percent_of_strongest": "<1", "kinetic_energy_and_motion": "Si 81%, Se 19%; stretches Si–Se antisymmetrically"}, {"frequency_cm-1": 407, "symmetry": "B2", "area_percent_of_strongest": "<1", "kinetic_energy_and_motion": "Si 83%, Se 16%; stretches Si–Se antisymmetrically"}, {"frequency_cm-1": 412, "symmetry": "B1", "area_percent_of_strongest": "<1", "kinetic_energy_and_motion": "Si 82%, Se 18%; stretches Si–Se antisymmetrically"}], "optical_modes_by_where_symmetry_allows_them": {"Raman": "4A", "Raman and infrared": "6B1 + 5B2 + 6B3"}, "mean_electronic_permittivity": 7.08}, "structure": {"cell": {"a": 7.099, "b": 7.331, "c": 7.322}, "sites": [["Ag", "4g", 0, 0.2983, 0], ["Ca", "2b", 0.5, 0, 0], ["Si", "2c", 0, 0, 0.5], ["Se", "8k", 0.1851, 0.1773, 0.318]], "relaxed_in": "r²SCAN+rVV10", "starting_structure": "a calculated one, made by putting other elements into a structure from the Materials Project or the Crystallography Open Database and relaxing it with the learned potential PET-OMat"}, "ground_state": {"method": "r²SCAN+rVV10", "program": "dft", "energy_above_hull_meV_per_atom": 42, "magnetic_order": "none"}, "notes_on_the_results": {"notes": ["Its lines under 50 cm⁻¹ aren't counted among the strongest, in the shares or in the efficiencies. They lie close to the laser's own line, and their areas go nearly as the inverse square of an unsure frequency. As calculated, and in percent of the strongest line above 50 cm⁻¹, those areas are 3 at 37, 2 at 37 and 1 at 45 cm⁻¹.", "In the vibration at 222 cm⁻¹, with the largest move of an atom taken as 0.1 Å, the first-order changes of length include +0.10 Å for Si–Se (2.28 Å long), −0.04 to −0.02 Å for Ag–Se (2.61 to 2.82 Å long, and changing most at 2.82) and −0.06 to +0.01 Å for Ca–Se (3.02 to 3.48 Å long, and changing most at 3.48).", "With a least direct gap of only 0.81 eV in r²SCAN+rVV10, the Raman strengths are rough, and in our test a gap of 1.2 eV gave ZnO the wrong strongest line. They grow fast as a gap narrows, so any error in the gap shows in them, and a laser of 2.33 eV that is near the real gap, or above it, gives other strengths, by resonance.", "Polar modes are given at their transverse frequencies, with only the Raman area that is scattered within about 15 cm⁻¹ of those. Their longitudinal and oblique waves scatter at other frequencies, up to 425 cm⁻¹, and are left out of the lines, the total and the shares."]}, "run_times": {"this_property": ["r²SCAN+rVV10 finite-difference Γ-point phonons with their ground state (8 atoms, 108 k-points): 7 s on one H100 GPU.", "r²SCAN DFPT permittivity and Born charges with their ground state (8 atoms, 108 k-points, 500-point k-mesh for the density and further k-points of its own for the field's response): 6.2 min on 4 vCPUs (Intel Xeon Platinum 8259CL).", "r²SCAN DFPT Raman tensors and χ⁽²⁾ with their ground state (8 atoms, 4×4×4 k-mesh, 9×9×9 k-mesh for the density and further k-points of its own for the field's response): 7.5 min on 16 vCPUs (AMD EPYC).", "Together these used 2.4 vCPU-hours and 7 s of an H100."]}}